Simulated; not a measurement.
{"reaction": "[Ru(C₂H₃O₂)(H₂O)₅]⁺ ⇌ [Ru(C₂H₃O₂)(OH)(H₂O)₄] + H⁺", "what": "Loss of a proton from Ru(II) with 1 × acetate, at a net charge of +1", "ligand": {"name": "acetate", "as_a_neutral_molecule": "C₂H₄O₂", "SMILES_without_its_movable_protons,_and_with_its_donors_numbered": "[O-:1]C(C)=[O:2]"}, "about": "An equilibrium in water at 25 °C and infinite dilution, of the sort that decides what wet etches, cleans and polishes dissolve and keep in solution. A complex here has one central atom, and is given in its lowest form found, with whatever number of bound waters that has. Ions and ligands are crossed to fill series, so many of these species would really precipitate, polymerise or react further, or form too slowly to be seen, and none of that is considered.", "series": ["Loss of a proton from M(II) with 1 × acetate, at a net charge of +1", "Loss of a proton from Ru(II) with 1 × L, at a net charge of +1", "Loss of a proton from Ru(II) with n × acetate, at a net charge of +2 − n", "Loss of a proton from Ru(II) with 1 × acetate, at a net charge of q"], "method": {"solvent": "There are two models of the water, both inside a continuum. The fuller one gives each solute 12 explicit outer waters, beyond any that are bound to its centre. The other has no outer waters. The continuum has no hydrogen bonds, and hydrates small or highly charged ions too weakly, so without outer waters a reaction that neutralises charge is often too favourable by many powers of ten.", "structures": "The learned potential OrbMol-v2, with a cheap continuum and corrections from DFT, searched the number of bound waters, the donors, the protons' places, the shape and the conformation. The lowest forms were then relaxed in B3LYP-D4 by PySCF, in C-PCM water with SMD's radii, with def2-SVP on H to F, def2-TZVP on heavier atoms (less the main groups' f functions), and diffuse functions on N, chalcogens and halogens. They were ranked by their free energy in ωB97M-V, the main method, less 8 kJ/mol for each bound water, which is our estimate of its gain from outer waters. The lowest was given outer waters, as were any close second and any likely form with one or two more bound waters, which may last only among outer ones. The lowest of those was then taken, by that method and the potential's vibrations, or by DFT's own where those were in doubt. It's used in every method. The model with no outer waters uses the form from which that cluster was begun, which needn't be its own lowest. Except under its clusters, a species is described below as it is with no outer waters.", "outer_waters": "The learned potential searched about 250 arrangements of the outer waters on that form, and B3LYP-D4 relaxed the whole of the likeliest cluster in which the solute keeps its protons and ligands. Its vibrations are from one-sided differences of DFT's forces, less the potential's estimate of their anharmonic error. A solute X has the chemical potential of X(H₂O)₁₂, less that of (H₂O)₁₂ at a twelfth of the liquid's concentration. One minimum so stands for the liquid's many arrangements. Bound waters may come off as it relaxes, which leaves more than 12 outer ones, and those further ones are subtracted at water's own chemical potential. The solute's conformation isn't searched again among the waters, so it may keep an inner hydrogen bond that they would really open. A free ligand, or an ion with only water's ligands, usually has the mean of two or three independent searches. Any CCSD(T) value with outer waters is ωB97M-V's, plus what CCSD(T) changes in the reaction without them, in which each proton is for this counted as H₃O⁺ less H₂O. There is none if a species has another form among the waters.", "free_energies": "All methods share the terms for nuclear motion: a rigid rotor with B3LYP-D4's unscaled harmonic vibrations, from differences of its forces, with Grimme's free-rotor entropy for modes under about 100 cm⁻¹. Small imaginary wavenumbers, which waters' nearly free turns often give, count as real. The terms include the spin's multiplicity and the symmetry number, which for a complex and its clusters is that of its donors on the nearest ideal polyhedron, halved if it's chiral and its ligand isn't. A linear complex has the whole molecule's, if that is larger. Other forms, conformers and orbital degeneracy aren't counted. Solutes are at 1 mol/L, and water is the pure liquid.", "energies": "Final energies are single points by PySCF, in the def2-TZVPD basis with density fitting, in SMD's continuum of water at 25 °C, with SMD18's radii for Br and I and at least 2 Å for each metal. Elements past Kr have def2's scalar-relativistic core potentials, and there is no other relativity, no spin–orbit coupling and no counterpoise correction. The second continuum is C-PCM, with 1.2 times the van der Waals radii (1.32 Å for H, and at least 2.4 Å for metals) and no surface tensions. The values in a vacuum are on the same structures. There most ions with two or more negative charges don't bind their last electrons, which only the basis holds in. CCSD(T) is a composite estimate of its basis limit in a vacuum, with ωB97M-V's solvation energy added: Hartree–Fock in quadruple zeta, MP2's correlation extrapolated from triple and quadruple zeta (both by PySCF), and Psi4's DLPNO-CCSD(T) less its local MP2 in triple zeta, with its normal cut-offs, but for a tight one on pairs and looser ones on triples. The bases are jun-cc-pV(n+d)Z for H, B to F and Al to Cl, cc-pwCVnZ for the d block, and aug-cc-pwCVnZ less its highest diffuse shell for the heavier p block, with core potentials from Cu on. The d block's outer cores and the heavier p block's d shells are correlated, and other cores are frozen. On 14 small reactions of ours, the local approximation was 0.014 eV (0.6% of their mean size) from canonical CCSD(T) on average, and at most 0.04 eV (3%), and bound every complex a little too weakly.", "water": "With outer waters, a water molecule's chemical potential is the step from (H₂O)₁₂ to (H₂O)₁₃, by the means of about 16 searches of each. Without them, it's that of one molecule in the continuum, at 55.34 mol/L.", "protons": "With outer waters, the proton's chemical potential is calculated, as the step from (H₂O)₁₂ to H⁺(H₂O)₁₂. Without them it isn't calculated: its hydration free energy is −1112.5 kJ/mol, which Tissandier and colleagues derived from measurements (as given by Kelly, Cramer and Truhlar, J. Phys. Chem. B 111, 408).", "properties": "Charges, spins and Wiberg's bond orders are of ωB97M-V's orbitals in SMD, in intrinsic atomic orbitals that are built on the free atoms' Hartree–Fock orbitals. The frontier levels are that calculation's too, where the lowest empty one is often a diffuse state, and the dipole is about the centre of mass.", "tests": "Of 464 species that were searched again with twice the starts, 13 came out over 14 kJ/mol lower with outer waters, which is 2.5 powers of ten in a constant, and 13 as much higher. The largest fall was 25 kJ/mol. Of 925 searches of outer waters on ions that had several, 1 ended over 25 kJ/mol above their middle one, or the lower of two. Such a stray is left out, but wouldn't be noticed in a complex with a ligand, which nearly always has only one. In 189 reactions with no outer waters, ωB97M-V/def2-QZVPPD was 2.9 kJ/mol from the main method on average (4.2% of their free energies' mean size). In 189 reactions with no outer waters, ωB97M-V by Psi4 was 0.9 kJ/mol from the main method on average (1.3% of their free energies' mean size).", "runs": "The runs below include those on rival forms, whose warnings needn't apply to the forms that are used."}, "results": [{"model": "with 12 outer waters", "equation": "[Ru(C₂H₃O₂)(H₂O)₅]⁺ ⇌ [Ru(C₂H₃O₂)(OH)(H₂O)₄] + H⁺", "known_error": "Against 183 pKa values of complexes and oxoacids that were measured, or follow from measured constants, ωB97M-V's values with 12 outer waters were 1.6 powers of ten off on average (26% of their mean size), with a mean error of −0.3. The other methods' average misses were: PBE0-D3(BJ) 2.2, r²SCAN-D4 2.6, CCSD(T) 2.1 (on 81). Between like-charged cases that differ only in the ion or the ligand, the 1548 changes were off by 55% of their measured mean size, and 90% of the 1221 of a power of ten or more had the right sign. Within one oxidation state, the 563 changes were off by 80% of their measured mean size, and 85% of the 362 of a power of ten or more had the right sign. The check of ωB97M-V, whose marks were 2 powers of ten, 50% and 85%, was missed. For the 50 with this case's charges, the mean error was −0.1, with a standard deviation of 2.5. Too few have this ion or this ligand to give an error for those.", "scatter": "Independent searches of one solute's outer waters scatter by about 6 kJ/mol, which here is a standard deviation of about 1.4 in the value.", "pKa": {"ωB97M-V": 9.8, "PBE0-D3(BJ)": 8.9, "r²SCAN-D4": 7.4, "CCSD(T)": 9.8}, "agreement": "The 4 methods agree in sign, and span 2.4, or 24% of ωB97M-V's value. They share the structures and the model of the water, whose errors aren't in that spread."}, {"model": "with no outer waters", "equation": "[Ru(C₂H₃O₂)(H₂O)₅]⁺ ⇌ [Ru(C₂H₃O₂)(OH)(H₂O)₄] + H⁺", "known_error": "Against 184 pKa values of complexes and oxoacids that were measured, or follow from measured constants, ωB97M-V's values with no outer waters were 3.7 powers of ten off on average (61% of their mean size), with a mean error of −1.6. The other methods' average misses were: PBE0-D3(BJ) 3.7, r²SCAN-D4 3.6, LC-ωPBE-D3(BJ) 3.8, CCSD(T) 4.3 (on 98). Between like-charged cases that differ only in the ion or the ligand, the 1583 changes were off by 91% of their measured mean size, and 87% of the 1256 of a power of ten or more had the right sign. Within one oxidation state, the 564 changes were off by 118% of their measured mean size, and 85% of the 363 of a power of ten or more had the right sign. The check of ωB97M-V, whose marks were 2 powers of ten, 50% and 85%, was missed. For the 50 with this case's charges, the mean error was −2.6, with a standard deviation of 3.1. Too few have this ion or this ligand to give an error for those.", "pKa": {"ωB97M-V": 10.6, "PBE0-D3(BJ)": 12.6, "r²SCAN-D4": 10.8, "LC-ωPBE-D3(BJ)": 13.3, "CCSD(T)": 12.3}, "agreement": "The 5 methods agree in sign, and span 2.7, or 25% of ωB97M-V's value. They share the structures and the model of the water, whose errors aren't in that spread.", "in_another_continuum": {"ωB97M-V in C-PCM": 11.4}}], "free_energy's_parts_kJ_per_mol": {"ωB97M-V energy in a vacuum": 1096.9, "ωB97M-V SMD solvation": 137.5, "the protons' cited hydration": -1112.5, "B3LYP-D4 nuclear motion, with spin and symmetry": -61.4, "total with no outer waters": 60.5, "ωB97M-V change to the model with outer waters": -4.5, "total with 12 outer waters": 55.9}, "species": [{"species": "[Ru(C₂H₃O₂)(H₂O)₅]⁺", "spin": "singlet", "spins_tried": ["singlet"], "coordination_number": 6, "shape": "octahedral", "opposite_each_other": ["H₂O and H₂O", "H₂O and H₂O", "H₂O and carboxyl O of C₂H₃O₂"], "bonds_to_the_centre": [{"donor": "carboxyl O of C₂H₃O₂", "B3LYP-D4_lengths_Å": [2.086], "ωB97M-V_bond_orders": [0.37]}, {"donor": "H₂O", "B3LYP-D4_lengths_Å": [2.143, 2.144, 2.144, 2.144, 2.167], "ωB97M-V_bond_orders": [0.29, 0.3, 0.28, 0.28, 0.26]}], "ωB97M-V_charges_e": {"Ru": 0.91, "C₂H₃O₂": -0.66, "H₂O, on average": 0.15}, "most_positive_proton": {"on": "O", "ωB97M-V_charge_e": 0.434, "B3LYP-D4_bond_length_Å": 0.972}, "ωB97M-V_levels_eV": {"highest filled": -8.064, "lowest empty": 0.482}, "ωB97M-V_dipole_D": 9.77, "ωB97M-V_SMD_solvation_energy_kJ_per_mol": -321.0, "CCSD_T1_diagnostic": 0.015, "B3LYP-D4_zero_point_energy_kJ_per_mol": 467.5, "symmetry_number": 4, "searched": {"relaxations by the learned potential": 528, "constitutions ranked by DFT": 26, "forms that DFT began to relax": 10}, "other_forms": [{"form": "[Ru(C₂H₃O₂)(H₂O)₄]⁺", "spin": "singlet", "shape": "octahedral", "donors": {"carboxyl O of C₂H₃O₂": 2, "H₂O": 4}, "free_energy_above_it_with_no_outer_waters_kJ_per_mol": {"ωB97M-V": 11.4, "PBE0-D3(BJ)": 15.2, "r²SCAN-D4": 10.7, "LC-ωPBE-D3(BJ)": 13.7}}], "B3LYP-D4_harmonic_wavenumbers_cm⁻¹": "42i 50 58 84 102 110 123 123 134 146 157 162 178 210 213 224 278 346 360 373 377 384 388 396 519 539 559 561 628 640 667 670 685 693 701 748 908 962 1021 1046 1346 1392 1426 1460 1524 1580 1591 1593 1596 1602 3043 3124 3162 3449 3539 3730 3733 3737 3775 3778 3800 3802 3808", "B3LYP-D4_atoms_Å": "Ru 0.000 0.000 0.000; O 0.857 1.122 -1.535; C 1.148 0.623 -2.676; C 1.756 1.549 -3.702; O 0.952 -0.589 -2.973; H 2.741 1.158 -4.001; H 1.121 1.557 -4.602; H 1.865 2.571 -3.318; O 1.370 0.913 1.374; O 1.363 -1.590 -0.458; O -1.366 1.594 0.435; O -1.365 -0.841 -1.423; O -0.921 -1.140 1.596; H 1.765 0.293 2.010; H 2.125 1.329 0.926; H 1.034 -2.472 -0.219; H 1.367 -1.559 -1.445; H -1.748 2.003 -0.359; H -0.946 2.327 0.917; H -1.718 -1.707 -1.162; H -0.790 -1.008 -2.201; H -1.571 -0.628 2.106; H -0.296 -1.482 2.256", "its_clusters_with_outer_waters": [{"hydrogen_bonds_given_to_the_outer_waters": 8, "hydrogen_bonds_taken_from_them": 6, "ωB97M-V_charge_on_them_e": 0.28, "B3LYP-D4_bonds_to_the_centre_Å": {"carboxyl O of C₂H₃O₂": [2.104], "H₂O": [2.144, 2.152, 2.153, 2.156, 2.17]}, "ωB97M-V_chemical_potential_less_that_with_no_outer_waters_kJ_per_mol": -25.0}], "the_first_cluster's_B3LYP-D4_atoms_Å": "Ru 0.000 0.000 0.000; O 0.857 1.165 -1.528; C 1.097 0.732 -2.714; C 1.839 1.673 -3.633; O 0.777 -0.418 -3.108; H 2.920 1.495 -3.505; H 1.583 1.475 -4.682; H 1.636 2.722 -3.379; O 1.346 0.854 1.452; O 1.408 -1.523 -0.543; O -1.415 1.563 0.430; O -1.347 -0.804 -1.474; O -0.890 -1.200 1.574; H 2.017 0.236 1.847; H 1.839 1.606 1.047; H 1.279 -2.443 -0.171; H 1.340 -1.594 -1.514; H -2.007 1.702 -0.350; H -0.998 2.442 0.647; H -1.717 -1.673 -1.179; H -0.754 -0.948 -2.247; H -1.408 -0.618 2.191; H -0.229 -1.688 2.129; O -2.218 -2.938 -0.065; H -1.843 -2.398 0.674; H -3.173 -2.983 0.095; O 0.991 -2.655 2.855; H 1.125 -3.269 2.081; H 0.755 -3.209 3.614; O -0.211 3.836 1.248; H 0.664 3.712 0.818; H -0.090 3.478 2.152; O 3.021 -0.883 2.656; H 2.348 -1.577 2.875; H 3.396 -0.590 3.500; O 4.122 -1.611 0.207; H 3.946 -1.374 1.143; H 3.240 -1.478 -0.203; O 0.061 2.143 3.524; H 0.587 1.615 2.876; H 0.620 2.234 4.309; O -2.265 0.704 2.919; H -2.232 1.113 2.026; H -1.531 1.167 3.379; O 3.966 -4.364 0.024; H 4.479 -4.785 0.730; H 4.132 -3.392 0.125; O -2.866 1.464 -1.854; H -3.824 1.349 -1.763; H -2.493 0.554 -1.876; O 1.320 -3.932 0.549; H 0.635 -4.554 0.199; H 2.221 -4.283 0.346; O -0.829 -5.291 -0.402; H -1.413 -4.507 -0.263; H -1.177 -5.976 0.189; O 2.103 2.984 -0.047; H 1.735 2.431 -0.783; H 2.966 3.311 -0.340"}, {"species": "[Ru(C₂H₃O₂)(OH)(H₂O)₄]", "spin": "singlet", "spins_tried": ["singlet"], "coordination_number": 6, "shape": "octahedral", "opposite_each_other": ["H₂O and H₂O", "H₂O and OH", "H₂O and carboxyl O of C₂H₃O₂"], "bonds_to_the_centre": [{"donor": "carboxyl O of C₂H₃O₂", "B3LYP-D4_lengths_Å": [2.091], "ωB97M-V_bond_orders": [0.35]}, {"donor": "OH", "B3LYP-D4_lengths_Å": [2.078], "ωB97M-V_bond_orders": [0.44]}, {"donor": "H₂O", "B3LYP-D4_lengths_Å": [2.152, 2.154, 2.174, 2.207], "ωB97M-V_bond_orders": [0.28, 0.28, 0.25, 0.24]}], "ωB97M-V_charges_e": {"Ru": 0.88, "C₂H₃O₂": -0.66, "H₂O, on average": 0.12, "OH": -0.7}, "most_positive_proton": {"on": "O", "ωB97M-V_charge_e": 0.431, "B3LYP-D4_bond_length_Å": 0.971}, "ωB97M-V_levels_eV": {"highest filled": -7.289, "lowest empty": 0.581}, "ωB97M-V_dipole_D": 9.88, "ωB97M-V_SMD_solvation_energy_kJ_per_mol": -183.5, "CCSD_T1_diagnostic": 0.0163, "B3LYP-D4_zero_point_energy_kJ_per_mol": 429.0, "symmetry_number": 1, "searched": {"relaxations by the learned potential": 176, "constitutions ranked by DFT": 10, "forms that DFT began to relax": 9}, "other_forms": [{"form": "[Ru(C₂H₃O₂)(OH)(H₂O)₃]", "spin": "singlet", "shape": "octahedral", "donors": {"carboxyl O of C₂H₃O₂": 2, "OH": 1, "H₂O": 3}, "free_energy_above_it_with_no_outer_waters_kJ_per_mol": {"ωB97M-V": 8.6, "PBE0-D3(BJ)": 11.5, "r²SCAN-D4": 5.7, "LC-ωPBE-D3(BJ)": 11.7}}], "B3LYP-D4_harmonic_wavenumbers_cm⁻¹": "29 47 66 82 93 110 124 134 140 144 153 158 162 173 198 221 262 286 338 350 361 370 453 466 512 532 536 556 621 630 638 655 680 689 760 928 1008 1021 1042 1345 1398 1426 1456 1541 1585 1588 1589 1604 2983 3041 3121 3158 3718 3721 3736 3783 3794 3796 3797 3807", "B3LYP-D4_atoms_Å": "Ru 0.000 0.000 0.000; O -1.199 2.890 1.101; C -0.577 2.231 1.983; C -0.438 2.828 3.367; O -0.044 1.091 1.784; H 0.169 3.745 3.302; H -1.430 3.119 3.746; H 0.036 2.129 4.067; O -1.165 1.523 -1.093; O 0.093 -1.260 -1.769; O -1.837 -0.967 0.571; O 1.055 -1.490 0.994; O 1.854 0.970 -0.503; H -0.648 1.971 -1.779; H -1.245 2.180 -0.331; H 0.694 -2.013 -1.638; H 0.424 -0.813 -2.566; H -1.638 -1.766 1.090; H -2.358 -1.285 -0.185; H 1.292 -1.175 1.878; H 2.022 1.019 -1.459; H 2.601 0.459 -0.146", "its_clusters_with_outer_waters": [{"hydrogen_bonds_given_to_the_outer_waters": 7, "hydrogen_bonds_taken_from_them": 7, "ωB97M-V_charge_on_them_e": -0.06, "B3LYP-D4_bonds_to_the_centre_Å": {"carboxyl O of C₂H₃O₂": [2.109], "OH": [2.144], "H₂O": [2.147, 2.157, 2.161, 2.181]}, "ωB97M-V_chemical_potential_less_that_with_no_outer_waters_kJ_per_mol": -36.6}], "the_first_cluster's_B3LYP-D4_atoms_Å": "Ru 0.000 0.000 0.000; O -1.875 2.549 0.996; C -1.333 1.933 1.960; C -1.609 2.406 3.367; O -0.560 0.931 1.808; H -1.251 3.442 3.475; H -2.697 2.419 3.539; H -1.124 1.771 4.117; O -1.076 1.452 -1.221; O 0.534 -1.057 -1.803; O -1.817 -1.168 0.073; O 1.104 -1.477 1.093; O 1.719 1.286 -0.026; H -0.411 2.009 -1.684; H -1.468 2.009 -0.488; H 0.977 -1.917 -1.613; H 1.080 -0.567 -2.476; H -1.655 -2.027 0.538; H -2.146 -1.392 -0.813; H 1.174 -1.226 2.032; H 1.731 1.814 -0.858; H 2.549 0.755 0.015; O -0.850 -3.144 1.592; H -0.021 -2.594 1.399; H -0.664 -4.041 1.278; O 1.675 -3.314 -0.771; H 1.532 -2.790 0.061; H 1.106 -4.095 -0.700; O 1.751 0.311 -3.757; H 1.092 0.178 -4.479; H 2.589 -0.159 -4.001; O -3.500 4.697 1.445; H -2.915 3.916 1.281; H -3.847 4.932 0.573; O 4.016 -1.128 -4.145; H 4.834 -0.618 -4.241; H 4.087 -1.570 -3.257; O -0.451 0.133 -5.391; H -0.543 -0.595 -6.024; H -1.042 -0.106 -4.635; O -1.020 -2.593 4.276; H -1.040 -2.870 3.327; H -1.925 -2.308 4.474; O 0.729 -0.431 3.823; H 0.104 -1.154 4.054; H 0.226 0.132 3.191; O 1.201 2.533 -2.376; H 1.493 1.817 -2.997; H 1.502 3.374 -2.750; O 4.129 -2.350 -1.715; H 3.329 -2.894 -1.563; H 4.059 -1.689 -0.986; O -1.851 -0.525 -3.082; H -1.864 0.296 -2.549; H -1.051 -0.966 -2.720; O 3.528 -0.669 0.382; H 2.658 -1.065 0.706; H 4.104 -0.615 1.159"}], "run_times": ["a search by a learned potential (OrbMol-v2, with a cheap continuum), with single points by B3LYP-D4 in C-PCM water in PySCF, 2 runs (3 to 26 atoms): 18 to 409 s each on 8 vCPUs (AMD EPYC).", "relaxation of the likeliest forms by B3LYP-D4 in C-PCM water, in PySCF, 3 runs (23 to 25 atoms): 398 to 1,198 s each on 8 vCPUs (AMD EPYC, Intel Xeon).", "a search by a learned potential (OrbMol-v2, with a cheap continuum), with single points and forces by B3LYP-D4 in C-PCM water in PySCF, 3 runs (23 to 26 atoms): 434 to 573 s each on 8 vCPUs (AMD EPYC).", "relaxation of the likeliest forms by B3LYP-D4 in C-PCM water, in PySCF (3 atoms): 17 s on 4 vCPUs (AMD EPYC).", "vibrations by B3LYP-D4 in C-PCM water, in PySCF (3 atoms): 5 s on 4 vCPUs (AMD EPYC).", "def2-TZVPD single points in PySCF, in four functionals in SMD water, and in ωB97M-V also in C-PCM and a vacuum, 9 runs (3 to 23 atoms): 11 to 1,081 s each on 4 vCPUs (AMD EPYC, Intel Xeon).", "vibrations by B3LYP-D4 in C-PCM water, in PySCF, 4 runs (19 to 23 atoms): 342 to 553 s each on 16 vCPUs (AMD EPYC).", "a search of outer waters by a learned potential (OrbMol-v2, with a cheap continuum), 2 runs (58 to 59 atoms): 1,242 to 1,274 s each on 32 vCPUs (AMD EPYC).", "relaxation with outer waters by B3LYP-D4 in C-PCM water, in PySCF, 2 runs (58 to 59 atoms): 992 to 1,034 s each on 16 vCPUs (AMD EPYC, Intel Xeon).", "vibrations with outer waters by B3LYP-D4 in C-PCM water, in PySCF, 6 runs (58 to 59 atoms): 1,685 to 2,503 s each on 32 vCPUs (AMD EPYC, Intel Xeon).", "def2-TZVPD single points in PySCF, in three functionals in SMD water, 2 runs (58 to 59 atoms): 883 to 1,041 s each on 32 vCPUs (AMD EPYC, Intel Xeon)."]}